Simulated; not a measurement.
{"series": "Selective deposition: a molecule's loss from a layer of SiMe₂(NMe₂)₂ [bis(dimethylamino)dimethylsilane] on each surface, by H₂ [hydrogen]", "what_changes": "the surface", "about": "These values are gathered from the members' own records, and the series may have further members that aren't given here. A pair of members is compared in the methods that have both. The methods disagree on it if two put it in opposite orders, each by more than any stated margin, and it's otherwise too close to tell if one is within that margin. Signs are counted likewise. A percentage is null where the mean size is within the margin. Agreement between methods doesn't show that they're right.", "quantities": [{"quantity": "the energy of the fastest reaction's top, from the reactants, in eV", "methods_and_checks": ["Each member is the first loss from one small, full layer, of a molecule from its better-held half (or of the nearest pairs, for a disulfide). A molecule's going back as it came is left out of the losses by heat. Which sorts were searched depends on what lies near those molecules, such as a proton of the face's, so a difference between members may be their packings' doing. A lower path, or another reaction altogether, may exist. Plane-wave PAW DFT on slabs in the DFT code. Learned potentials proposed the structures, r²SCAN+rVV10 converged them, and any other method is a single point on those. Energies have no zero-point terms. The fastest of the searched reactions is taken for each member, by transition-state theory at 250 °C and 10 Pa, so its sort can change along the series. No rate can exceed the gas's collisions with a site. A star marks what is bound to the surface, and an amorphous face is one small patch, whose sites may not be typical. A product can fall back until its by-product leaves, or until a further step uses it up, which is assumed to take a second. An H atom that splits off an arriving molecule on a metal is assumed not to return. This method's transition states missed our check against measurements: r²SCAN+rVV10 put 18 of 19, mostly of small molecules on silicon and metals, lower against the gas than experiments do, and was off by 0.38 eV on average (76% of their mean size, or 3.7 decades in a rate at 250 °C), and rev-vdW-DF2 by 0.30 eV (59%). A second check judged r²SCAN+rVV10's mean errors by pass marks that we fixed beforehand. Its measurements are mostly of small molecules, and its desorptions mostly of weakly bound ones, near 200 K. The 55 free-energy barriers to desorption from metals were 22% off, mostly too high, which passes, but is no better than guessing one value for all (rev-vdW-DF2 was 30% off, mostly too low, and misses). Without Au and Ag r²SCAN+rVV10's error is 32%, which would miss. The 31 on bare oxides and graphite were 18% off, which passes (rev-vdW-DF2 was 29% off, and misses). The 20 prefactors of desorption were 1.5 decades off, mostly too high, which only just passes, but is no better than guessing one value for all. The 16 free-energy barriers to a first reaction on metals were 26% off, mostly too low, which misses (rev-vdW-DF2 was 26% off, mostly too low, and misses). The 14 free-energy barriers to a layer's decomposition on metals were 51% off, mostly too high, which misses, and is no better than guessing one value for all (rev-vdW-DF2 was 50% off, and misses). The worst was four times too high, in a perfect layer that left its fragments no free site, and 3 more layers gave no value. The 10 chances that a precursor reacts at a collision were 4.2 decades off, too high in 8, which misses, and is no better than guessing one value for all (rev-vdW-DF2 was 4.0 decades off, too high in 8, and misses). About half of those references are our estimates from the dose that saturates a face, whereas the calculation is for its best site. The 12 chances that H₂ or CH₄ reacts at a collision with a metal were 1.6 decades off, too high in 12, which passes (rev-vdW-DF2 was 1.0 decades off, too high in 10, and passes). The 43 full layers' densities were 27% off, which misses. On metals the outcome was right for 42 of 43 molecules that react on heating, and 18 of 27 that leave whole, which misses. Another 5 of its slowest cases hadn't ended. No rate was checked for a precursor of Mo, Ru or Hf, on a native oxide, or for any precursor on a layer. These are calculated steps on ideal slabs, and no forecast of whether or where a film grows, even where the methods agree. A rule that we built on such steps called 22 of 50 published cases of selective deposition rightly (44%), where always saying “no selectivity” gets 25."], "members": [{"member": "Cu₂O(100) with 5.6 bridging OH per nm² (a model of copper's native oxide)", "note": "C₄H₁₂NOSi* + H₂ → C₄H₁₃NOSi + H*.", "r²SCAN+rVV10": 0.84, "rev-vdW-DF2": 0.89, "optB88-vdW": 0.94, "HSE06-D3(BJ)": 0.92}, {"member": "a disordered RuO₂ layer on Ru(0001), with 3.8 OH per nm² (a model of ruthenium's native oxide)", "note": "C₄H₁₂NOSi* + H₂ → C₄H₁₃NOSi + H*. Bonds changed as its surface was relaxed, so that may differ from its description. In r²SCAN+rVV10 its products lie 0.74 eV above that top, which can matter more to its rate. The layer is crowded, in that its weakest molecule gains 0.4 eV less than a lone one in r²SCAN+rVV10. Any one molecule's loss can relieve that, so a fast loss may only thin the layer. ", "r²SCAN+rVV10": 0.21, "rev-vdW-DF2": 0.22, "optB88-vdW": 0.21}, {"member": "amorphous Al₂O₃ with 7.2 OH per nm²", "note": "C₄H₁₂NOSi* + H₂ → C₄H₁₃NOSi + H*. Its top has no imaginary vibration among the atoms that were moved, so it's very flat, or needs more of the face to move. Where a top has no imaginary vibration, its softest one is taken as the reaction's. In r²SCAN+rVV10 its products lie 0.57 eV above that top, which can matter more to its rate. The layer is crowded, in that its weakest molecule gains 0.3 eV less than a lone one in r²SCAN+rVV10. Any one molecule's loss can relieve that, so a fast loss may only thin the layer.", "r²SCAN+rVV10": 1.8, "rev-vdW-DF2": 1.8, "optB88-vdW": 1.85, "HSE06-D3(BJ)": 1.74, "ωB97M-V": 1.75}, {"member": "amorphous HfO₂ with 6.7 OH per nm²", "note": "C₄H₁₂NOSi* + H₂ → C₄H₁₃NOSi + H*. In r²SCAN+rVV10 its products lie 1.09 eV above that top, which can matter more to its rate.", "r²SCAN+rVV10": 1.4, "rev-vdW-DF2": 1.38, "optB88-vdW": 1.38, "HSE06-D3(BJ)": 1.29, "ωB97M-V": 1.42}, {"member": "amorphous MoO₃ with 4.1 OH per nm² (a model of molybdenum's native oxide)", "note": "C₄H₁₂NSi* + H₂ → C₄H₁₃NSi + H*. Its top is no saddle, but a structure on the way that stands in for one, so it's rough. An estimate of a top's vibrations is raised by 0.15 eV at 500 K, which is the median excess of the calculated ones in like losses. In r²SCAN+rVV10 its products lie 0.28 eV above that top, which can matter more to its rate. D3's coefficients for Mo switch near these structures, by a step of about 0.17 eV for each such atom, so HSE06-D3(BJ)'s values are less sure. The layer is crowded, in that its weakest molecule gains 0.3 eV less than a lone one in r²SCAN+rVV10. Any one molecule's loss can relieve that, so a fast loss may only thin the layer.", "r²SCAN+rVV10": 1.55, "rev-vdW-DF2": 1.55, "optB88-vdW": 1.57, "HSE06-D3(BJ)": 1.67}, {"member": "amorphous SiO₂ with 4.1 OH per nm²", "note": "C₄H₁₂NSi* + H₂ → C₄H₁₃NSi + H*. The layer is crowded, in that its weakest molecule gains 0.5 eV less than a lone one in r²SCAN+rVV10. Any one molecule's loss can relieve that, so a fast loss may only thin the layer.", "r²SCAN+rVV10": 2.58, "rev-vdW-DF2": 2.46, "optB88-vdW": 2.59, "HSE06-D3(BJ)": 2.54, "ωB97M-V": 2.76}, {"member": "amorphous Ta₂O₅ with 4.7 OH per nm²", "note": "C₄H₁₂NOSi* + H₂ → C₄H₁₃NOSi + H*. Its top has no imaginary vibration among the atoms that were moved, so it's very flat, or needs more of the face to move. Where a top has no imaginary vibration, its softest one is taken as the reaction's. In r²SCAN+rVV10 its products lie 0.58 eV above that top, which can matter more to its rate. The layer is crowded, in that its weakest molecule gains 0.8 eV less than a lone one in r²SCAN+rVV10. Any one molecule's loss can relieve that, so a fast loss may only thin the layer.", "r²SCAN+rVV10": 1.66, "rev-vdW-DF2": 1.62, "optB88-vdW": 1.67, "HSE06-D3(BJ)": 1.51, "ωB97M-V": 1.68}, {"member": "amorphous TiO₂ with 4.1 OH per nm²", "note": "C₄H₁₂NOSi* + H₂ → C₄H₁₃NOSi + H*. In r²SCAN+rVV10 its products lie 0.94 eV above that top, which can matter more to its rate. The layer is crowded, in that its weakest molecule gains 0.3 eV less than a lone one in r²SCAN+rVV10. Any one molecule's loss can relieve that, so a fast loss may only thin the layer.", "r²SCAN+rVV10": 1.64, "rev-vdW-DF2": 1.68, "optB88-vdW": 1.73, "HSE06-D3(BJ)": 1.65}, {"member": "bare Pt(111)", "note": "C₆H₁₇N₂Si* + H₂ → SiMe₂(NMe₂)₂ + H*. In r²SCAN+rVV10 its products lie 0.83 eV above that top, which can matter more to its rate. Its cell is the wider one. The layer is crowded, in that its weakest molecule gains 0.8 eV less than a lone one in r²SCAN+rVV10. Any one molecule's loss can relieve that, so a fast loss may only thin the layer.", "r²SCAN+rVV10": 0.08, "rev-vdW-DF2": 0.26, "optB88-vdW": 0.37}, {"member": "bare Ru(0001)", "note": "C₆H₁₇N₂Si* + H₂ → SiMe₂(NMe₂)₂ + H*. In r²SCAN+rVV10 its products lie 0.39 eV above that top, which can matter more to its rate. Its cell is the wider one. The layer is crowded, in that its weakest molecule gains 1.4 eV less than a lone one in r²SCAN+rVV10. Any one molecule's loss can relieve that, so a fast loss may only thin the layer.", "r²SCAN+rVV10": 0.23, "rev-vdW-DF2": 0.31, "optB88-vdW": 0.35}, {"member": "bare TiN(100)", "note": "C₄H₁₂NSi* + H₂ → C₄H₁₃NSi + H*. Bonds other than its own changed too, and the energies include that. Its cell is the wider one.", "r²SCAN+rVV10": 2.3, "rev-vdW-DF2": 2.22, "optB88-vdW": 2.23}, {"member": "methylated amorphous SiO₂ (a model of SiOCH), with 2.8 Si–CH₃ and 1.4 OH per nm²", "note": "C₄H₁₂NSi* + H₂ → C₄H₁₃NSi + H*.", "r²SCAN+rVV10": 2.5, "rev-vdW-DF2": 2.39, "optB88-vdW": 2.48, "HSE06-D3(BJ)": 2.52, "ωB97M-V": 2.64}, {"member": "wurtzite CoO(0001) with 5.7 bridging OH per nm² (a model of cobalt's native oxide)", "note": "C₄H₁₂NOSi* + H₂ → C₄H₁₃NOSi + H*. In r²SCAN+rVV10 its products lie 0.98 eV above that top, which can matter more to its rate. On the cobalt oxide, rev-vdW-DF2 and optB88-vdW nearly close the slab's gap (to 0.1 and 0.2 eV, against 0.9 in r²SCAN+rVV10 and 2.6 in HSE06-D3(BJ)), so their values there deserve less trust. For two layers' loss by heat they put the products 0.4 to 1.1 eV (18 to 36%) below r²SCAN+rVV10's, where HSE06-D3(BJ) put them 0.3 eV above.", "r²SCAN+rVV10": 0.71, "rev-vdW-DF2": 0.54, "optB88-vdW": 0.62, "HSE06-D3(BJ)": 0.74}, {"member": "β-Si₃N₄(0001) with 6.0 OH and 6.0 NH per nm²", "note": "C₄H₁₂NSi* + H₂ → C₄H₁₃NSi + H*.", "r²SCAN+rVV10": 2.55, "rev-vdW-DF2": 2.5, "optB88-vdW": 2.58, "HSE06-D3(BJ)": 2.54, "ωB97M-V": 2.66}]}, {"quantity": "the fastest reaction's barrier from the bound molecule, in eV", "methods_and_checks": ["Each member is the first loss from one small, full layer, of a molecule from its better-held half (or of the nearest pairs, for a disulfide). A molecule's going back as it came is left out of the losses by heat. Which sorts were searched depends on what lies near those molecules, such as a proton of the face's, so a difference between members may be their packings' doing. A lower path, or another reaction altogether, may exist. Plane-wave PAW DFT on slabs in the DFT code. Learned potentials proposed the structures, r²SCAN+rVV10 converged them, and any other method is a single point on those. Energies have no zero-point terms. The fastest of the searched reactions is taken for each member, by transition-state theory at 250 °C and 10 Pa, so its sort can change along the series. No rate can exceed the gas's collisions with a site. A star marks what is bound to the surface, and an amorphous face is one small patch, whose sites may not be typical. A product can fall back until its by-product leaves, or until a further step uses it up, which is assumed to take a second. An H atom that splits off an arriving molecule on a metal is assumed not to return. This method's transition states missed our check against measurements: r²SCAN+rVV10 put 18 of 19, mostly of small molecules on silicon and metals, lower against the gas than experiments do, and was off by 0.38 eV on average (76% of their mean size, or 3.7 decades in a rate at 250 °C), and rev-vdW-DF2 by 0.30 eV (59%). A second check judged r²SCAN+rVV10's mean errors by pass marks that we fixed beforehand. Its measurements are mostly of small molecules, and its desorptions mostly of weakly bound ones, near 200 K. The 55 free-energy barriers to desorption from metals were 22% off, mostly too high, which passes, but is no better than guessing one value for all (rev-vdW-DF2 was 30% off, mostly too low, and misses). Without Au and Ag r²SCAN+rVV10's error is 32%, which would miss. The 31 on bare oxides and graphite were 18% off, which passes (rev-vdW-DF2 was 29% off, and misses). The 20 prefactors of desorption were 1.5 decades off, mostly too high, which only just passes, but is no better than guessing one value for all. The 16 free-energy barriers to a first reaction on metals were 26% off, mostly too low, which misses (rev-vdW-DF2 was 26% off, mostly too low, and misses). The 14 free-energy barriers to a layer's decomposition on metals were 51% off, mostly too high, which misses, and is no better than guessing one value for all (rev-vdW-DF2 was 50% off, and misses). The worst was four times too high, in a perfect layer that left its fragments no free site, and 3 more layers gave no value. The 10 chances that a precursor reacts at a collision were 4.2 decades off, too high in 8, which misses, and is no better than guessing one value for all (rev-vdW-DF2 was 4.0 decades off, too high in 8, and misses). About half of those references are our estimates from the dose that saturates a face, whereas the calculation is for its best site. The 12 chances that H₂ or CH₄ reacts at a collision with a metal were 1.6 decades off, too high in 12, which passes (rev-vdW-DF2 was 1.0 decades off, too high in 10, and passes). The 43 full layers' densities were 27% off, which misses. On metals the outcome was right for 42 of 43 molecules that react on heating, and 18 of 27 that leave whole, which misses. Another 5 of its slowest cases hadn't ended. No rate was checked for a precursor of Mo, Ru or Hf, on a native oxide, or for any precursor on a layer. These are calculated steps on ideal slabs, and no forecast of whether or where a film grows, even where the methods agree. A rule that we built on such steps called 22 of 50 published cases of selective deposition rightly (44%), where always saying “no selectivity” gets 25."], "members": [{"member": "Cu₂O(100) with 5.6 bridging OH per nm² (a model of copper's native oxide)", "note": "C₄H₁₂NOSi* + H₂ → C₄H₁₃NOSi + H*.", "r²SCAN+rVV10": 0.91, "rev-vdW-DF2": 0.92, "optB88-vdW": 0.99, "HSE06-D3(BJ)": 0.96}, {"member": "a disordered RuO₂ layer on Ru(0001), with 3.8 OH per nm² (a model of ruthenium's native oxide)", "note": "C₄H₁₂NOSi* + H₂ → C₄H₁₃NOSi + H*. Bonds changed as its surface was relaxed, so that may differ from its description. In r²SCAN+rVV10 its products lie 0.74 eV above that top, which can matter more to its rate. The layer is crowded, in that its weakest molecule gains 0.4 eV less than a lone one in r²SCAN+rVV10. Any one molecule's loss can relieve that, so a fast loss may only thin the layer. ", "r²SCAN+rVV10": 0.27, "rev-vdW-DF2": 0.27, "optB88-vdW": 0.29}, {"member": "amorphous Al₂O₃ with 7.2 OH per nm²", "note": "C₄H₁₂NOSi* + H₂ → C₄H₁₃NOSi + H*. Its top has no imaginary vibration among the atoms that were moved, so it's very flat, or needs more of the face to move. Where a top has no imaginary vibration, its softest one is taken as the reaction's. In r²SCAN+rVV10 its products lie 0.57 eV above that top, which can matter more to its rate. The layer is crowded, in that its weakest molecule gains 0.3 eV less than a lone one in r²SCAN+rVV10. Any one molecule's loss can relieve that, so a fast loss may only thin the layer.", "r²SCAN+rVV10": 1.91, "rev-vdW-DF2": 1.87, "optB88-vdW": 1.96, "HSE06-D3(BJ)": 1.83, "ωB97M-V": 1.9}, {"member": "amorphous HfO₂ with 6.7 OH per nm²", "note": "C₄H₁₂NOSi* + H₂ → C₄H₁₃NOSi + H*. In r²SCAN+rVV10 its products lie 1.09 eV above that top, which can matter more to its rate.", "r²SCAN+rVV10": 1.45, "rev-vdW-DF2": 1.45, "optB88-vdW": 1.47, "HSE06-D3(BJ)": 1.38, "ωB97M-V": 1.49}, {"member": "amorphous MoO₃ with 4.1 OH per nm² (a model of molybdenum's native oxide)", "note": "C₄H₁₂NSi* + H₂ → C₄H₁₃NSi + H*. Its top is no saddle, but a structure on the way that stands in for one, so it's rough. An estimate of a top's vibrations is raised by 0.15 eV at 500 K, which is the median excess of the calculated ones in like losses. In r²SCAN+rVV10 its products lie 0.28 eV above that top, which can matter more to its rate. D3's coefficients for Mo switch near these structures, by a step of about 0.17 eV for each such atom, so HSE06-D3(BJ)'s values are less sure. The layer is crowded, in that its weakest molecule gains 0.3 eV less than a lone one in r²SCAN+rVV10. Any one molecule's loss can relieve that, so a fast loss may only thin the layer.", "r²SCAN+rVV10": 1.69, "rev-vdW-DF2": 1.68, "optB88-vdW": 1.75, "HSE06-D3(BJ)": 1.82}, {"member": "amorphous SiO₂ with 4.1 OH per nm²", "note": "C₄H₁₂NSi* + H₂ → C₄H₁₃NSi + H*. The layer is crowded, in that its weakest molecule gains 0.5 eV less than a lone one in r²SCAN+rVV10. Any one molecule's loss can relieve that, so a fast loss may only thin the layer.", "r²SCAN+rVV10": 2.6, "rev-vdW-DF2": 2.49, "optB88-vdW": 2.66, "HSE06-D3(BJ)": 2.58, "ωB97M-V": 2.82}, {"member": "amorphous Ta₂O₅ with 4.7 OH per nm²", "note": "C₄H₁₂NOSi* + H₂ → C₄H₁₃NOSi + H*. Its top has no imaginary vibration among the atoms that were moved, so it's very flat, or needs more of the face to move. Where a top has no imaginary vibration, its softest one is taken as the reaction's. In r²SCAN+rVV10 its products lie 0.58 eV above that top, which can matter more to its rate. The layer is crowded, in that its weakest molecule gains 0.8 eV less than a lone one in r²SCAN+rVV10. Any one molecule's loss can relieve that, so a fast loss may only thin the layer.", "r²SCAN+rVV10": 1.69, "rev-vdW-DF2": 1.66, "optB88-vdW": 1.72, "HSE06-D3(BJ)": 1.56, "ωB97M-V": 1.73}, {"member": "amorphous TiO₂ with 4.1 OH per nm²", "note": "C₄H₁₂NOSi* + H₂ → C₄H₁₃NOSi + H*. In r²SCAN+rVV10 its products lie 0.94 eV above that top, which can matter more to its rate. The layer is crowded, in that its weakest molecule gains 0.3 eV less than a lone one in r²SCAN+rVV10. Any one molecule's loss can relieve that, so a fast loss may only thin the layer.", "r²SCAN+rVV10": 1.71, "rev-vdW-DF2": 1.73, "optB88-vdW": 1.82, "HSE06-D3(BJ)": 1.74}, {"member": "bare Pt(111)", "note": "C₆H₁₇N₂Si* + H₂ → SiMe₂(NMe₂)₂ + H*. In r²SCAN+rVV10 its products lie 0.83 eV above that top, which can matter more to its rate. Its cell is the wider one. The layer is crowded, in that its weakest molecule gains 0.8 eV less than a lone one in r²SCAN+rVV10. Any one molecule's loss can relieve that, so a fast loss may only thin the layer.", "r²SCAN+rVV10": 0.19, "rev-vdW-DF2": 0.35, "optB88-vdW": 0.49}, {"member": "bare Ru(0001)", "note": "C₆H₁₇N₂Si* + H₂ → SiMe₂(NMe₂)₂ + H*. In r²SCAN+rVV10 its products lie 0.39 eV above that top, which can matter more to its rate. Its cell is the wider one. The layer is crowded, in that its weakest molecule gains 1.4 eV less than a lone one in r²SCAN+rVV10. Any one molecule's loss can relieve that, so a fast loss may only thin the layer.", "r²SCAN+rVV10": 0.29, "rev-vdW-DF2": 0.36, "optB88-vdW": 0.43}, {"member": "bare TiN(100)", "note": "C₄H₁₂NSi* + H₂ → C₄H₁₃NSi + H*. Bonds other than its own changed too, and the energies include that. Its cell is the wider one.", "r²SCAN+rVV10": 2.37, "rev-vdW-DF2": 2.24, "optB88-vdW": 2.25}, {"member": "methylated amorphous SiO₂ (a model of SiOCH), with 2.8 Si–CH₃ and 1.4 OH per nm²", "note": "C₄H₁₂NSi* + H₂ → C₄H₁₃NSi + H*.", "r²SCAN+rVV10": 2.55, "rev-vdW-DF2": 2.45, "optB88-vdW": 2.56, "HSE06-D3(BJ)": 2.59, "ωB97M-V": 2.71}, {"member": "wurtzite CoO(0001) with 5.7 bridging OH per nm² (a model of cobalt's native oxide)", "note": "C₄H₁₂NOSi* + H₂ → C₄H₁₃NOSi + H*. In r²SCAN+rVV10 its products lie 0.98 eV above that top, which can matter more to its rate. On the cobalt oxide, rev-vdW-DF2 and optB88-vdW nearly close the slab's gap (to 0.1 and 0.2 eV, against 0.9 in r²SCAN+rVV10 and 2.6 in HSE06-D3(BJ)), so their values there deserve less trust. For two layers' loss by heat they put the products 0.4 to 1.1 eV (18 to 36%) below r²SCAN+rVV10's, where HSE06-D3(BJ) put them 0.3 eV above.", "r²SCAN+rVV10": 0.76, "rev-vdW-DF2": 0.6, "optB88-vdW": 0.7, "HSE06-D3(BJ)": 0.81}, {"member": "β-Si₃N₄(0001) with 6.0 OH and 6.0 NH per nm²", "note": "C₄H₁₂NSi* + H₂ → C₄H₁₃NSi + H*.", "r²SCAN+rVV10": 2.57, "rev-vdW-DF2": 2.55, "optB88-vdW": 2.64, "HSE06-D3(BJ)": 2.59, "ωB97M-V": 2.7}]}, {"quantity": "the fastest reaction's effective free-energy barrier G at 250 °C and 10 Pa, in eV, such that its rate for a site is (kT/h) exp(−G/kT)", "methods_and_checks": ["Each member is the first loss from one small, full layer, of a molecule from its better-held half (or of the nearest pairs, for a disulfide). A molecule's going back as it came is left out of the losses by heat. Which sorts were searched depends on what lies near those molecules, such as a proton of the face's, so a difference between members may be their packings' doing. A lower path, or another reaction altogether, may exist. Plane-wave PAW DFT on slabs in the DFT code. Learned potentials proposed the structures, r²SCAN+rVV10 converged them, and any other method is a single point on those. Energies have no zero-point terms. The fastest of the searched reactions is taken for each member, by transition-state theory at 250 °C and 10 Pa, so its sort can change along the series. No rate can exceed the gas's collisions with a site. A star marks what is bound to the surface, and an amorphous face is one small patch, whose sites may not be typical. A product can fall back until its by-product leaves, or until a further step uses it up, which is assumed to take a second. An H atom that splits off an arriving molecule on a metal is assumed not to return. This method's transition states missed our check against measurements: r²SCAN+rVV10 put 18 of 19, mostly of small molecules on silicon and metals, lower against the gas than experiments do, and was off by 0.38 eV on average (76% of their mean size, or 3.7 decades in a rate at 250 °C), and rev-vdW-DF2 by 0.30 eV (59%). A second check judged r²SCAN+rVV10's mean errors by pass marks that we fixed beforehand. Its measurements are mostly of small molecules, and its desorptions mostly of weakly bound ones, near 200 K. The 55 free-energy barriers to desorption from metals were 22% off, mostly too high, which passes, but is no better than guessing one value for all (rev-vdW-DF2 was 30% off, mostly too low, and misses). Without Au and Ag r²SCAN+rVV10's error is 32%, which would miss. The 31 on bare oxides and graphite were 18% off, which passes (rev-vdW-DF2 was 29% off, and misses). The 20 prefactors of desorption were 1.5 decades off, mostly too high, which only just passes, but is no better than guessing one value for all. The 16 free-energy barriers to a first reaction on metals were 26% off, mostly too low, which misses (rev-vdW-DF2 was 26% off, mostly too low, and misses). The 14 free-energy barriers to a layer's decomposition on metals were 51% off, mostly too high, which misses, and is no better than guessing one value for all (rev-vdW-DF2 was 50% off, and misses). The worst was four times too high, in a perfect layer that left its fragments no free site, and 3 more layers gave no value. The 10 chances that a precursor reacts at a collision were 4.2 decades off, too high in 8, which misses, and is no better than guessing one value for all (rev-vdW-DF2 was 4.0 decades off, too high in 8, and misses). About half of those references are our estimates from the dose that saturates a face, whereas the calculation is for its best site. The 12 chances that H₂ or CH₄ reacts at a collision with a metal were 1.6 decades off, too high in 12, which passes (rev-vdW-DF2 was 1.0 decades off, too high in 10, and passes). The 43 full layers' densities were 27% off, which misses. On metals the outcome was right for 42 of 43 molecules that react on heating, and 18 of 27 that leave whole, which misses. Another 5 of its slowest cases hadn't ended. No rate was checked for a precursor of Mo, Ru or Hf, on a native oxide, or for any precursor on a layer. These are calculated steps on ideal slabs, and no forecast of whether or where a film grows, even where the methods agree. A rule that we built on such steps called 22 of 50 published cases of selective deposition rightly (44%), where always saying “no selectivity” gets 25."], "members": [{"member": "Cu₂O(100) with 5.6 bridging OH per nm² (a model of copper's native oxide)", "note": "C₄H₁₂NOSi* + H₂ → C₄H₁₃NOSi + H*. In r²SCAN+rVV10 that rate is 10^-5.9 s⁻¹.", "r²SCAN+rVV10": 1.97, "rev-vdW-DF2": 2.01, "optB88-vdW": 2.07, "HSE06-D3(BJ)": 2.05}, {"member": "a disordered RuO₂ layer on Ru(0001), with 3.8 OH per nm² (a model of ruthenium's native oxide)", "note": "C₄H₁₂NOSi* + H₂ → C₄H₁₃NOSi + H*. Bonds changed as its surface was relaxed, so that may differ from its description. In r²SCAN+rVV10 its products lie 0.74 eV above that top, which can matter more to its rate. In r²SCAN+rVV10 that rate is 10^-0.4 s⁻¹. The layer is crowded, in that its weakest molecule gains 0.4 eV less than a lone one in r²SCAN+rVV10. Any one molecule's loss can relieve that, so a fast loss may only thin the layer. ", "r²SCAN+rVV10": 1.4, "rev-vdW-DF2": 1.28, "optB88-vdW": 1.56}, {"member": "amorphous Al₂O₃ with 7.2 OH per nm²", "note": "C₄H₁₂NOSi* + H₂ → C₄H₁₃NOSi + H*. Its top has no imaginary vibration among the atoms that were moved, so it's very flat, or needs more of the face to move. Where a top has no imaginary vibration, its softest one is taken as the reaction's. In r²SCAN+rVV10 its products lie 0.57 eV above that top, which can matter more to its rate. In r²SCAN+rVV10 that rate is 10^-16.1 s⁻¹. The layer is crowded, in that its weakest molecule gains 0.3 eV less than a lone one in r²SCAN+rVV10. Any one molecule's loss can relieve that, so a fast loss may only thin the layer.", "r²SCAN+rVV10": 3.03, "rev-vdW-DF2": 3.02, "optB88-vdW": 3.08, "HSE06-D3(BJ)": 2.96, "ωB97M-V": 2.98}, {"member": "amorphous HfO₂ with 6.7 OH per nm²", "note": "C₄H₁₂NOSi* + H₂ → C₄H₁₃NOSi + H*. In r²SCAN+rVV10 its products lie 1.09 eV above that top, which can matter more to its rate. In r²SCAN+rVV10 that rate is 10^-15.7 s⁻¹.", "r²SCAN+rVV10": 2.99, "rev-vdW-DF2": 2.88, "optB88-vdW": 3.14, "HSE06-D3(BJ)": 2.95, "ωB97M-V": 2.89}, {"member": "amorphous MoO₃ with 4.1 OH per nm² (a model of molybdenum's native oxide)", "note": "C₄H₁₂NSi* + H₂ → C₄H₁₃NSi + H*. Its top is no saddle, but a structure on the way that stands in for one, so it's rough. An estimate of a top's vibrations is raised by 0.15 eV at 500 K, which is the median excess of the calculated ones in like losses. In r²SCAN+rVV10 its products lie 0.28 eV above that top, which can matter more to its rate. In r²SCAN+rVV10 that rate is 10^-13.9 s⁻¹. D3's coefficients for Mo switch near these structures, by a step of about 0.17 eV for each such atom, so HSE06-D3(BJ)'s values are less sure. The layer is crowded, in that its weakest molecule gains 0.3 eV less than a lone one in r²SCAN+rVV10. Any one molecule's loss can relieve that, so a fast loss may only thin the layer.", "r²SCAN+rVV10": 2.8, "rev-vdW-DF2": 2.8, "optB88-vdW": 2.81, "HSE06-D3(BJ)": 2.91}, {"member": "amorphous SiO₂ with 4.1 OH per nm²", "note": "C₄H₁₂NSi* + H₂ → C₄H₁₃NSi + H*. In r²SCAN+rVV10 that rate is 10^-22.8 s⁻¹. The layer is crowded, in that its weakest molecule gains 0.5 eV less than a lone one in r²SCAN+rVV10. Any one molecule's loss can relieve that, so a fast loss may only thin the layer.", "r²SCAN+rVV10": 3.72, "rev-vdW-DF2": 3.6, "optB88-vdW": 3.73, "HSE06-D3(BJ)": 3.68, "ωB97M-V": 3.9}, {"member": "amorphous Ta₂O₅ with 4.7 OH per nm²", "note": "C₄H₁₂NOSi* + H₂ → C₄H₁₃NOSi + H*. Its top has no imaginary vibration among the atoms that were moved, so it's very flat, or needs more of the face to move. Where a top has no imaginary vibration, its softest one is taken as the reaction's. In r²SCAN+rVV10 its products lie 0.58 eV above that top, which can matter more to its rate. In r²SCAN+rVV10 that rate is 10^-15.2 s⁻¹. The layer is crowded, in that its weakest molecule gains 0.8 eV less than a lone one in r²SCAN+rVV10. Any one molecule's loss can relieve that, so a fast loss may only thin the layer.", "r²SCAN+rVV10": 2.93, "rev-vdW-DF2": 2.89, "optB88-vdW": 2.96, "HSE06-D3(BJ)": 2.78, "ωB97M-V": 2.95}, {"member": "amorphous TiO₂ with 4.1 OH per nm²", "note": "C₄H₁₂NOSi* + H₂ → C₄H₁₃NOSi + H*. In r²SCAN+rVV10 its products lie 0.94 eV above that top, which can matter more to its rate. In r²SCAN+rVV10 that rate is 10^-15.6 s⁻¹. The layer is crowded, in that its weakest molecule gains 0.3 eV less than a lone one in r²SCAN+rVV10. Any one molecule's loss can relieve that, so a fast loss may only thin the layer.", "r²SCAN+rVV10": 2.97, "rev-vdW-DF2": 2.83, "optB88-vdW": 3.15, "HSE06-D3(BJ)": 2.93}, {"member": "bare Pt(111)", "note": "C₆H₁₇N₂Si* + H₂ → SiMe₂(NMe₂)₂ + H*. In r²SCAN+rVV10 its products lie 0.83 eV above that top, which can matter more to its rate. In r²SCAN+rVV10 that rate is 10^2.0 s⁻¹. Its cell is the wider one. The layer is crowded, in that its weakest molecule gains 0.8 eV less than a lone one in r²SCAN+rVV10. Any one molecule's loss can relieve that, so a fast loss may only thin the layer.", "r²SCAN+rVV10": 1.15, "rev-vdW-DF2": 1.31, "optB88-vdW": 1.42}, {"member": "bare Ru(0001)", "note": "C₆H₁₇N₂Si* + H₂ → SiMe₂(NMe₂)₂ + H*. In r²SCAN+rVV10 its products lie 0.39 eV above that top, which can matter more to its rate. In r²SCAN+rVV10 that rate is 10^0.6 s⁻¹. Its cell is the wider one. The layer is crowded, in that its weakest molecule gains 1.4 eV less than a lone one in r²SCAN+rVV10. Any one molecule's loss can relieve that, so a fast loss may only thin the layer.", "r²SCAN+rVV10": 1.29, "rev-vdW-DF2": 1.37, "optB88-vdW": 1.41}, {"member": "bare TiN(100)", "note": "C₄H₁₂NSi* + H₂ → C₄H₁₃NSi + H*. Bonds other than its own changed too, and the energies include that. In r²SCAN+rVV10 that rate is 10^-20.1 s⁻¹. Its cell is the wider one.", "r²SCAN+rVV10": 3.44, "rev-vdW-DF2": 3.37, "optB88-vdW": 3.37}, {"member": "methylated amorphous SiO₂ (a model of SiOCH), with 2.8 Si–CH₃ and 1.4 OH per nm²", "note": "C₄H₁₂NSi* + H₂ → C₄H₁₃NSi + H*. In r²SCAN+rVV10 that rate is 10^-22.5 s⁻¹.", "r²SCAN+rVV10": 3.69, "rev-vdW-DF2": 3.57, "optB88-vdW": 3.66, "HSE06-D3(BJ)": 3.7, "ωB97M-V": 3.82}, {"member": "wurtzite CoO(0001) with 5.7 bridging OH per nm² (a model of cobalt's native oxide)", "note": "C₄H₁₂NOSi* + H₂ → C₄H₁₃NOSi + H*. In r²SCAN+rVV10 its products lie 0.98 eV above that top, which can matter more to its rate. In r²SCAN+rVV10 that rate is 10^-6.6 s⁻¹. On the cobalt oxide, rev-vdW-DF2 and optB88-vdW nearly close the slab's gap (to 0.1 and 0.2 eV, against 0.9 in r²SCAN+rVV10 and 2.6 in HSE06-D3(BJ)), so their values there deserve less trust. For two layers' loss by heat they put the products 0.4 to 1.1 eV (18 to 36%) below r²SCAN+rVV10's, where HSE06-D3(BJ) put them 0.3 eV above.", "r²SCAN+rVV10": 2.03, "rev-vdW-DF2": 1.63, "optB88-vdW": 1.75, "HSE06-D3(BJ)": 2.08}, {"member": "β-Si₃N₄(0001) with 6.0 OH and 6.0 NH per nm²", "note": "C₄H₁₂NSi* + H₂ → C₄H₁₃NSi + H*. In r²SCAN+rVV10 that rate is 10^-22.0 s⁻¹.", "r²SCAN+rVV10": 3.64, "rev-vdW-DF2": 3.59, "optB88-vdW": 3.67, "HSE06-D3(BJ)": 3.64, "ωB97M-V": 3.76}]}]}